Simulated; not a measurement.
{"formula": "La2AgAu3Sn4", "space_group": "P-4m2", "property": "Mössbauer parameters", "of": {"nucleus": "119Sn"}, "method": {"name": "r²SCAN", "program": "dft", "known_error": "In our tests its isomer shifts missed 27 measured ones by 0.12 mm/s on average, and its splittings were typically a quarter off, and too large for tin(II)."}, "notes": ["The parameters are for atoms at rest. Velocities are for the γ ray of 23.87 keV. The splitting has the sign of eQVzz, for the excited level's tabulated quadrupole moment Q of −132 mb (Stone, IAEA, INDC(NDS)-0833, 2021). A site's number counts its element's sites in the structure's order.", "The isomer shift is against CaSnO₃ or SnO₂, from the density at the nucleus by a straight line that is fitted to the measured shifts of 27 sites. How well it ranks similar crystals hasn't been tested.", "Spin–orbit coupling is left out, which can move the gradients at and beside Au and Sn. In our tests it moved some heavy elements' by next to nothing, and Bi's in Bi₂Se₃ by over half."], "values": {"sites": {"Sn1": {"isomer_shift_mm_per_s": 2.11, "quadrupole_splitting_mm_per_s": 1.07, "Vzz_1e21_V_per_m2": -12.9, "asymmetry": 0, "Vzz_axis": "along c"}, "Sn2": {"isomer_shift_mm_per_s": 2.1, "quadrupole_splitting_mm_per_s": 1.07, "Vzz_1e21_V_per_m2": -13.0, "asymmetry": 0, "Vzz_axis": "along c"}, "Sn3": {"isomer_shift_mm_per_s": 1.7, "quadrupole_splitting_mm_per_s": 0.29, "Vzz_1e21_V_per_m2": -3.35, "asymmetry": 0.57, "Vzz_axis": "at right angles to c"}}, "mean_isomer_shift_mm_per_s": 1.9}, "structure": {"cell": {"a": 4.619, "c": 11.468}, "sites": [["La", "2g", 0, 0.5, 0.2387], ["Ag", "1a", 0, 0, 0], ["Au", "1b", 0.5, 0.5, 0], ["Au", "2g", 0, 0.5, 0.6378], ["Sn", "1c", 0.5, 0.5, 0.5], ["Sn", "1d", 0, 0, 0.5], ["Sn", "2g", 0, 0.5, 0.8686]], "relaxed_in": "r²SCAN", "starting_structure": "a calculated one from the Alexandria database"}, "ground_state": {"method": "r²SCAN", "program": "dft", "energy_above_hull_meV_per_atom": 1, "magnetic_order": "none"}, "notes_on_the_results": {"notes": ["By Löwdin's projections, Sn1's valence shell holds 1.55 s and 2.86 p electrons, of which the p orbital along the axis of Vzz holds 1.12 electrons, and the two across it 0.87 each on average; Sn2's valence shell holds 1.54 s and 2.86 p electrons, of which the p orbital along the axis of Vzz holds 1.12 electrons, and the two across it 0.87 each on average; Sn3's valence shell holds 1.47 s and 3.24 p electrons, of which the p orbital along the axis of Vzz holds 1.11 electrons, and the two across it 1.07 each on average. These counts move charge from anions to cations, so they compare only between sites with like neighbours, and to about 0.03 electron. In our tests such counts followed large changes of a gradient, but not always those of about 10%. In a few test crystals an s electron was worth about +3.6 mm/s of shift, and a p electron −0.4."]}, "run_times": {"this_property": ["r²SCAN single point with electric field gradients, 2 runs (10 atoms): 21 s (768 k-points) and 29 s (1,620 k-points) on 16 vCPUs (AMD EPYC).", "r²SCAN single point (10 atoms, 384 k-points): 46 s on 4 vCPUs (AMD EPYC).", "Together these used 16 vCPU-minutes."]}}